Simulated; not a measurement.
{"material": "amorphous SiO₂/largely crystalline HfO₂ with an oxide layer of Ba, at 10.9×10¹⁴ cations/cm²", "family": "thinner and thicker dipole layers between amorphous silica and largely crystalline hafnia", "design": {"dopant": "Ba", "codopant": null, "share": 50, "cations": 12}, "added_cations_1e14_per_cm2": {"Ba": 10.88}, "method": "Learned potentials made this structure. NEP89 quenched the two films, and PET-MAD relaxed them, and then, with every mass set to 25 u, melted the middle of the stack at 5000 K, held it at 3200 K for 4.5 ps, cooled it to 1400 K in 9 ps and then to 100 K, and relaxed it. r²SCAN at 500 eV (PAW, Γ point, dipole correction) then relaxed it for up to 12 steps, towards 0.12 eV/Å. Atoms tagged 0 stayed where the potentials put them, and those tagged 2 moved as one body. The undoped stacks' and crystalline oxides' values were calculated beforehand in the DFT code, with the same PAW files. A threshold shift is the vacuum step of a blank, which is the same stack with a layer of HfO₂, less this stack's. The blank's layer has as many cations as this one. What HSE06 adds to the blank is taken from a blank with eight. No cell was tested for whether bonds still join the silica to the hafnia.", "check_against_measurements": "At this dose the method failed its check. With La, Al and Y, mean shifts from the blank were 0.37 V off, where predicting no shift gives 0.29, though the three came out in the measured order. From the stack with no layer, which wasn't the check's zero, they were 0.20 V off. The measured values were interpolated or scaled from other doses, and the other elements and quantities are unchecked at this one. No measured shift was compared for Ba.", "limits": "There is no silicon channel, gate metal or fixed charge, and the layer was put at the interface by hand. The potentials have no explicit long-range electrostatics. PET-MAD's energies favour large dipoles more than r²SCAN's do, so it probably exaggerates differences between layers. The slab's free faces can set its gap. The melt's height is fixed by an assumed volume for each oxide, which the added thickness mostly repeats.", "note": "This is one small glass. Its step scatters from glass to glass by 0.6 to 1.2 V, depending on the layer, so only the mean of many is a prediction. A state's shares are as the DFT code divides it among the atoms, and another division would give other shares.", "zero_of_the_shifts": "The blank only adds HfO₂ to HfO₂, which should shift nothing, yet its vacuum step lies 0.41 ± 0.05 V from that of the stack with no layer, for an unknown cause. So the zero of these shifts is unsure by about that much, and those from the blank were mostly more negative than the measured ones.", "threshold_shift_of_all_cells_V": {"mean": -1.905, "standard_error": 0.092, "cells": 128, "mean_from_the_stack_with_no_layer": -1.495}, "r2SCAN": {"vacuum_step_hafnia_less_silica_eV": -0.162, "slab_gap_eV": 3.104, "highest_filled_state_shares": {"O": 0.88, "Si": 0.0, "Hf": 0.0, "Ba": 0.11}, "lowest_empty_state_shares": {"O": 0.68, "Si": 0.26, "Hf": 0.0, "Ba": 0.06}, "threshold_shift_V": -1.769, "largest_force_left_eV_per_angstrom": 0.102, "dopants": {"Ba": {"effective_coordination_number": 5.0, "oxygen_bond_angstrom": 2.678, "share_of_its_oxygens_on_Si": 0.34, "share_of_its_oxygens_on_Hf": 0.53}}, "Si_O_Si_bridges": 45, "oxygens_on_one_Si": 6, "O_O_bonds": 0}, "structure_from_the_learned_potentials": {"cell_angstrom": [10.5, 10.5, 31.0], "elements": "O O O Si O Si O Si O O O Si Si O Si O Si O O Si O O O Si Si O O O Si Si O Si O Si O Si O Si O Si O O Si O Si O O O O Si O O O O O O O O O O Si O Si O Si O O O O O Si O O O O O Hf O Hf Hf Hf Hf O O O O Hf O O Hf O O Hf O O Hf O O Hf O O O Hf O O O O Hf O Hf Hf O O O Hf O Hf O Hf O Hf O O Hf O O O O O O O O O O Hf Hf O Hf O Hf O O Hf O Ba Ba Ba O O Ba O Ba Ba O O O O Ba O Ba Ba O O Ba O Ba Ba O", "tags": "000101100101110000010110110111000110101010011011010010101100001101010001111121112211212122222212221121112121221222111212111222212112112122122112111111111111111111111111", "positions_angstrom": [[5.747, 2.725, 7.551], [1.735, 3.892, 5.582], [0.318, 4.396, 7.729], [6.227, 3.094, 9.086], [6.294, 5.914, 7.411], [1.772, 3.625, 11.669], [2.915, 2.451, 11.981], [0.259, 4.372, 6.102], [9.318, 0.576, 5.321], [7.604, 4.846, 11.782], [5.131, 6.697, 5.315], [10.444, 8.168, 11.736], [0.623, 4.969, 9.207], [3.658, 3.099, 14.595], [8.843, 1.992, 5.981], [10.344, 5.91, 5.698], [7.461, 5.685, 8.513], [9.013, 8.357, 5.961], [1.593, 8.544, 7.685], [6.123, 0.182, 10.56], [6.5, 4.325, 5.36], [5.67, 9.325, 9.681], [0.971, 7.82, 12.875], [5.953, 2.95, 5.962], [1.663, 7.892, 9.17], [5.372, 6.285, 12.045], [3.918, 0.04, 8.548], [9.788, 5.235, 10.12], [8.53, 5.888, 10.92], [4.303, 8.986, 8.884], [9.634, 3.344, 5.491], [9.035, 6.769, 6.163], [1.346, 0.962, 8.353], [3.738, 3.469, 13.065], [7.981, 7.413, 15.081], [6.416, 5.857, 5.782], [0.492, 8.322, 10.199], [2.049, 9.017, 6.202], [6.366, 1.622, 9.767], [10.226, 0.905, 8.384], [7.431, 6.512, 9.889], [4.352, 7.884, 7.654], [3.193, 3.701, 6.311], [1.542, 6.29, 9.042], [5.893, 4.871, 11.596], [0.735, 9.336, 5.345], [3.08, 8.407, 9.83], [0.373, 3.371, 12.414], [9.304, 1.963, 7.55], [9.079, 0.35, 11.268], [8.743, 6.346, 7.735], [9.842, 10.011, 7.657], [9.245, 3.067, 14.434], [4.4, 3.028, 5.397], [9.878, 9.668, 12.037], [3.531, 5.275, 6.792], [5.46, 4.11, 10.155], [1.52, 3.939, 10.111], [7.236, 1.981, 5.646], [2.794, 10.474, 6.31], [9.833, 9.723, 6.057], [7.792, 6.409, 5.207], [10.095, 2.226, 13.369], [8.954, 1.541, 12.355], [3.943, 6.858, 6.418], [9.821, 0.907, 9.948], [7.516, 4.09, 8.83], [9.15, 7.107, 11.803], [2.828, 7.73, 5.604], [3.059, 2.506, 7.433], [2.815, 0.906, 7.662], [7.643, 10.209, 10.967], [9.014, 9.609, 18.112], [2.211, 2.862, 22.1], [4.42, 6.532, 16.481], [7.698, 10.435, 15.597], [0.477, 5.592, 25.362], [4.347, 8.095, 19.925], [7.357, 1.531, 21.637], [0.672, 1.415, 21.622], [2.228, 8.256, 24.258], [7.476, 5.592, 25.362], [1.282, 9.538, 17.396], [0.068, 7.545, 19.84], [7.477, 6.845, 23.779], [6.407, 4.972, 18.849], [9.226, 8.256, 24.26], [7.441, 7.813, 19.967], [7.474, 4.121, 23.975], [5.723, 3.005, 24.264], [0.475, 9.371, 23.975], [9.225, 4.444, 25.79], [7.478, 0.34, 25.368], [7.474, 1.594, 23.787], [9.483, 1.675, 17.566], [0.476, 0.339, 25.369], [5.731, 9.693, 25.79], [2.226, 4.442, 25.792], [2.302, 3.817, 19.907], [2.363, 0.304, 21.63], [7.479, 9.373, 23.971], [7.153, 2.669, 20.062], [7.538, 6.746, 21.717], [5.777, 8.129, 22.129], [5.721, 1.637, 25.741], [0.074, 10.486, 20.279], [2.224, 6.885, 25.73], [0.335, 6.646, 21.592], [5.726, 6.887, 25.732], [3.975, 5.592, 25.36], [5.62, 4.089, 20.402], [3.973, 4.119, 23.972], [9.224, 9.691, 25.793], [9.228, 1.635, 25.741], [0.559, 0.657, 18.322], [9.224, 8.088, 22.111], [7.607, 0.677, 17.382], [2.224, 1.632, 25.743], [9.235, 9.016, 19.977], [5.724, 4.446, 25.786], [3.873, 1.516, 21.705], [3.763, 5.245, 20.445], [5.446, 0.352, 21.361], [2.224, 3.002, 24.267], [0.476, 6.844, 23.777], [3.976, 6.845, 23.777], [2.229, 9.69, 25.788], [2.289, 4.391, 18.073], [9.228, 6.885, 25.734], [0.814, 2.366, 19.836], [2.219, 7.513, 22.034], [0.476, 1.592, 23.785], [0.982, 5.102, 20.586], [7.819, 10.298, 20.783], [9.224, 3.004, 24.266], [4.095, 6.913, 21.531], [3.973, 1.593, 23.785], [5.729, 8.256, 24.258], [9.244, 2.281, 22.024], [3.978, 0.339, 25.368], [3.981, 9.372, 23.974], [6.118, 9.985, 18.335], [5.947, 9.291, 20.233], [0.476, 4.119, 23.975], [6.312, 8.393, 13.397], [3.033, 6.802, 14.39], [2.718, 10.299, 12.59], [2.089, 1.585, 17.504], [5.694, 2.801, 22.195], [2.05, 7.001, 18.046], [0.648, 1.182, 13.944], [3.789, 10.364, 16.741], [6.793, 1.904, 14.21], [3.983, 9.283, 14.391], [9.018, 5.509, 21.495], [5.281, 0.299, 11.896], [2.69, 4.702, 12.558], [6.623, 7.29, 17.32], [5.302, 3.727, 12.667], [1.168, 3.313, 15.994], [9.556, 5.733, 14.285], [0.947, 6.126, 15.797], [4.083, 2.674, 19.998], [4.676, 4.046, 17.036], [5.908, 5.582, 21.722], [9.957, 9.183, 15.472], [9.183, 3.998, 19.373], [6.378, 2.068, 16.705]]}, "structure_after_r2SCAN": {"cell_angstrom": [10.5, 10.5, 31.0], "elements": "O O O Si O Si O Si O O O Si Si O Si O Si O O Si O O O Si Si O O O Si Si O Si O Si O Si O Si O Si O O Si O Si O O O O Si O O O O O O O O O O Si O Si O Si O O O O O Si O O O O O Hf O Hf Hf Hf Hf O O O O Hf O O Hf O O Hf O O Hf O O Hf O O O Hf O O O O Hf O Hf Hf O O O Hf O Hf O Hf O Hf O O Hf O O O O O O O O O O Hf Hf O Hf O Hf O O Hf O Ba Ba Ba O O Ba O Ba Ba O O O O Ba O Ba Ba O O Ba O Ba Ba O", "tags": "000101100101110000010110110111000110101010011011010010101100001101010001111121112211212122222212221121112121221222111212111222212112112122122112111111111111111111111111", "positions_angstrom": [[5.747, 2.725, 7.551], [1.735, 3.892, 5.582], [0.318, 4.396, 7.729], [6.249, 3.058, 9.083], [6.294, 5.914, 7.411], [1.84, 3.359, 11.56], [3.008, 2.178, 11.644], [0.259, 4.372, 6.102], [9.318, 0.576, 5.321], [7.621, 4.741, 11.72], [5.131, 6.697, 5.315], [10.486, 8.059, 11.679], [0.665, 4.936, 9.209], [3.82, 2.303, 14.287], [8.843, 1.992, 5.981], [10.344, 5.91, 5.698], [7.461, 5.685, 8.513], [9.013, 8.357, 5.961], [1.593, 8.544, 7.685], [6.18, 0.133, 10.534], [6.5, 4.325, 5.36], [5.647, 9.294, 9.678], [1.094, 7.697, 12.733], [5.953, 2.95, 5.962], [1.663, 7.851, 9.15], [5.348, 6.11, 12.081], [3.918, 0.04, 8.548], [9.823, 5.181, 10.109], [8.546, 5.813, 10.903], [4.284, 8.981, 8.887], [9.634, 3.344, 5.491], [9.035, 6.769, 6.163], [1.346, 0.962, 8.353], [3.85, 3.008, 12.874], [8.149, 6.888, 14.972], [6.416, 5.857, 5.782], [0.433, 8.228, 10.113], [2.049, 9.017, 6.202], [6.419, 1.573, 9.722], [10.226, 0.905, 8.384], [7.458, 6.496, 9.895], [4.352, 7.884, 7.654], [3.193, 3.701, 6.311], [1.593, 6.249, 9.008], [5.908, 4.731, 11.596], [0.735, 9.336, 5.345], [3.062, 8.39, 9.824], [0.418, 3.066, 12.237], [9.304, 1.963, 7.55], [9.108, 0.21, 11.211], [8.743, 6.346, 7.735], [9.842, 10.011, 7.657], [9.392, 2.814, 14.39], [4.4, 3.028, 5.397], [9.881, 9.527, 11.989], [3.531, 5.275, 6.792], [5.448, 4.051, 10.125], [1.587, 3.9, 10.064], [7.236, 1.981, 5.646], [2.794, 10.474, 6.31], [9.833, 9.723, 6.057], [7.792, 6.409, 5.207], [10.168, 1.97, 13.279], [8.949, 1.36, 12.324], [3.943, 6.858, 6.418], [9.86, 0.87, 9.945], [7.516, 4.09, 8.83], [9.19, 7.0, 11.808], [2.828, 7.73, 5.604], [3.059, 2.506, 7.433], [2.815, 0.906, 7.662], [7.696, 10.09, 10.81], [9.286, 9.106, 17.849], [2.491, 2.311, 21.838], [4.562, 5.888, 16.218], [7.959, 9.981, 15.294], [0.756, 5.045, 25.102], [4.651, 7.531, 19.636], [7.63, 0.984, 21.38], [0.948, 0.861, 21.377], [2.508, 7.709, 23.997], [7.755, 5.046, 25.102], [1.577, 9.08, 17.233], [0.344, 6.988, 19.569], [7.757, 6.298, 23.518], [6.558, 4.356, 18.503], [9.506, 7.709, 24.0], [7.738, 7.256, 19.693], [7.754, 3.574, 23.714], [6.003, 2.458, 24.004], [0.755, 8.824, 23.714], [9.504, 3.898, 25.529], [7.757, -0.207, 25.108], [7.754, 1.047, 23.526], [9.698, 1.187, 17.329], [0.756, -0.208, 25.108], [6.01, 9.146, 25.53], [2.506, 3.895, 25.532], [2.542, 3.313, 19.715], [2.647, -0.239, 21.364], [7.758, 8.826, 23.711], [7.435, 2.143, 19.822], [7.816, 6.224, 21.469], [6.057, 7.599, 21.863], [6.001, 1.09, 25.48], [0.328, 9.954, 20.035], [2.504, 6.338, 25.47], [0.611, 6.141, 21.352], [6.006, 6.34, 25.472], [4.254, 5.045, 25.1], [5.874, 3.528, 20.126], [4.252, 3.572, 23.712], [9.504, 9.144, 25.532], [9.507, 1.088, 25.48], [0.796, 0.199, 18.089], [9.503, 7.567, 21.845], [7.859, 0.128, 17.108], [2.503, 1.085, 25.483], [9.517, 8.472, 19.706], [6.003, 3.9, 25.526], [4.149, 0.977, 21.447], [4.016, 4.714, 20.197], [5.714, -0.175, 21.05], [2.504, 2.455, 24.007], [0.755, 6.297, 23.517], [4.256, 6.298, 23.517], [2.508, 9.143, 25.527], [2.376, 3.955, 17.902], [9.508, 6.338, 25.474], [1.084, 1.821, 19.59], [2.507, 6.985, 21.764], [0.755, 1.045, 23.525], [1.229, 4.521, 20.49], [8.097, 9.746, 20.533], [9.504, 2.457, 24.006], [4.382, 6.379, 21.266], [4.253, 1.046, 23.525], [6.008, 7.709, 23.998], [9.52, 1.739, 21.754], [4.258, -0.208, 25.108], [4.26, 8.825, 23.714], [6.428, 9.396, 18.077], [6.249, 8.741, 19.98], [0.756, 3.572, 23.715], [6.629, 8.176, 13.461], [3.276, 6.525, 14.177], [2.902, 10.123, 12.734], [2.287, 1.172, 17.223], [5.957, 2.259, 21.928], [2.388, 6.573, 17.854], [0.769, 0.942, 13.776], [4.112, 10.008, 16.707], [6.836, 1.546, 14.089], [4.297, 8.957, 14.37], [9.28, 4.992, 21.243], [5.411, 0.299, 11.904], [2.746, 4.282, 12.622], [6.76, 6.657, 17.144], [5.382, 3.497, 12.588], [1.332, 2.907, 15.814], [9.789, 5.368, 14.066], [1.108, 5.966, 15.562], [4.326, 2.14, 19.714], [4.765, 3.448, 16.828], [6.198, 5.05, 21.403], [10.27, 8.554, 15.405], [9.476, 3.461, 19.188], [6.461, 1.423, 16.559]]}, "run_times": ["melt and quench of 2 cells with the learned potential PET-MAD, 64 runs (168 atoms): 2,013 to 5,289 s each on 4 vCPUs (AMD EPYC, Intel Xeon).", "r²SCAN relaxation, 127 runs (168 atoms): 137 to 1,746 s each on 16 vCPUs (AMD EPYC, Intel Xeon).", "HSE06 single point, 4 runs (168 atoms): 495 to 1,125 s each on 16 vCPUs (AMD EPYC, Intel Xeon).", "r²SCAN relaxation (168 atoms): 643 s on 16 vCPUs (AMD EPYC)."]}